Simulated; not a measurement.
{"formula": "TlCl", "space_group": "Pm-3m", "property": "relaxed structure and ground state", "method": {"name": "optB88-vdW", "program": "VASP 6.6.1", "in_general": "The crystal is relaxed with density functional theory in VASP, a plane-wave PAW code, using optB88-vdW, a nonlocal van der Waals functional, with spin. DFT starts from a learned potential's guess (PET-MAD or PET-OMat) where that lies near the starting structure, and from the starting structure too where the guess goes far. A few collinear magnetic orders are tried wherever a moment survives, and the relaxation keeps the starting symmetry unless such an order lowers it. All this is at 0 K, for perfectly ordered crystals, without zero-point energy, spin–orbit coupling or a Hubbard U. VASP gives the energies, forces and stresses, and our own optimiser moves the atoms and the cell, with the stress corrected for the finite cutoff.", "caveats": ["Spin–orbit coupling, which is left out, may narrow this gap. In our tests on 202 insulators with thallium, pooled over methods from PBE and r²SCAN to hybrids and G₀W₀, it took 0.15 eV off the gap in the median, and up to 1.0."]}, "values": {"volume_Å3_per_atom": 28.33, "density_g_per_cm3": 7.03, "formation_energy_eV_per_atom": -1.185, "band_gap_eV": 2.13, "least_direct_gap_eV": 2.13, "magnetic_order": "none"}, "structure": {"cell": {"a": 3.841}, "sites": [["Tl", "1a", 0, 0, 0], ["Cl", "1b", 0.5, 0.5, 0.5]], "relaxed_in": "optB88-vdW", "starting_structure": "a measured one from the Crystallography Open Database", "before_relaxation": {"space_group": "Pm-3m", "cell": {"a": 3.834}, "sites": [["Tl", "1a", 0, 0, 0], ["Cl", "1b", 0.5, 0.5, 0.5]]}}, "measured": ["Measured at an unlisted temperature: a = 3.834 Å (Wyckoff, Crystal Structures, volume 1, 1963; COD 9008794). That cell is probably in the old kX units, and so may be 0.2% too short. The relaxed volume is 0.6% larger."], "notes_on_the_results": {"notes": ["Relaxed TlCl: space group Pm-3m, 2 atoms in the primitive cell, 28.33 Å³ per atom, 7.03 g/cm³", "Neighbours: Tl has 8 Cl at 3.33 Å [TlCl₈ cube]. Cl has 8 Tl at 3.33 Å. The shortest Tl–Tl distance is 3.84 Å.", "Formation energy: −1.185 eV per atom, from hcp Tl (space group P6_3/mmc) and Cl₂ molecules.", "Magnetism: no moments survive from a start with parallel spins.", "Band gap (optB88-vdW): 2.13 eV, direct, at X. Spin–orbit coupling, which is left out, may narrow this gap. In our tests on 202 insulators with thallium, pooled over methods from PBE and r²SCAN to hybrids and G₀W₀, it took 0.15 eV off the gap in the median, and up to 1.0."]}, "run_times": {"this_calculation": ["The learned potential PET-MAD, first guess at the structure, which DFT may not use (2 atoms): 14 s on 4 vCPUs (AMD EPYC).", "VASP, optB88-vdW single point (2 atoms, 5×5×5 k-mesh, spin-polarised, light settings): 10 s on 16 vCPUs (AMD EPYC).", "The learned potential PET-OMat, finite-difference Hessian to precondition DFT's relaxation, 2 runs (2 atoms): 9 s each on 4 vCPUs (AMD EPYC).", "VASP, optB88-vdW relaxation, 2 runs (2 atoms, 3 steps): 21 s (5×5×5 k-mesh) and 58 s (500 k-points) on 16 vCPUs (AMD EPYC).", "VASP, optB88-vdW single point with band energies (2 atoms, 256 k-points, bands at 89 k-points): 27 s on 16 vCPUs (Intel Xeon).", "Together these used 33 vCPU-minutes."]}}